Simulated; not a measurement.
{"formula": "TaNb3Te8", "space_group": "P-6m2", "property": "electric field gradients and quadrupole couplings", "method": {"name": "r²SCAN+rVV10", "program": "dft", "known_error": "In our tests on 74 crystals, none a known magnet or with a U, 83 quadrupole couplings lay typically 10% from the measured ones, but small ones can be far off, and in four salts with nearly degenerate d orbitals Fe's Mössbauer splittings were mostly 1.6 to 3 times too large."}, "notes": ["The gradients are for atoms at rest. Vzz is the tensor's principal value of largest size. A coupling is the size of eQVzz/h, for the isotope's tabulated quadrupole moment Q (Stone, IAEA, INDC(NDS)-0833, 2021). A site's number counts its element's sites in the structure's order.", "Spin–orbit coupling is left out, which can move the gradients at and beside Ta and Te. In our tests it moved some heavy elements' by next to nothing, and Bi's in Bi₂Se₃ by over half.", "At Ta, Te1, Te2, Te3 and Te4, a coarser mesh of k-points may change the gradient by up to a quarter, or by 0.04 × 10²¹ V/m² where it is small.", "The gradients are those of the magnetic state, whose order, uneven filling of the orbitals or slight distortion can give a site a gradient or an asymmetry that the structure's symmetry forbids. Where it makes a site's atoms differ, the largest is given. An NQR line leaves out the hyperfine field of that order, which would split it.", "The remaining notes are on the crystal's structure and ground state.", "r²SCAN+rVV10 can give a metal moments that are too large, or that the real one lacks, and can choose the wrong order."], "caution": "The crystal's structure or ground state is in some doubt; see the notes after the results.", "values": {"sites": {"Ta": {"Vzz_1e21_V_per_m2": -20.1, "asymmetry": 0.0, "isotope": "181Ta", "quadrupole_coupling_size_MHz": 1541, "highest_NQR_line_MHz": 330}, "Nb1": {"Vzz_1e21_V_per_m2": -7.63, "asymmetry": 0.0, "Vzz_axis": "along c", "isotope": "93Nb", "quadrupole_coupling_size_MHz": 59.1, "highest_NQR_line_MHz": 9.85}, "Nb2": {"Vzz_1e21_V_per_m2": -7.62, "asymmetry": 0.0, "Vzz_axis": "along c", "isotope": "93Nb", "quadrupole_coupling_size_MHz": 58.9, "highest_NQR_line_MHz": 9.82}, "Te1": {"Vzz_1e21_V_per_m2": -9.95, "asymmetry": 0.0}, "Te2": {"Vzz_1e21_V_per_m2": -11.2, "asymmetry": 0.0}, "Te3": {"Vzz_1e21_V_per_m2": -10.7, "asymmetry": 0.0}, "Te4": {"Vzz_1e21_V_per_m2": -9.28, "asymmetry": 0.0}}}, "structure": {"cell": {"a": 3.703, "c": 27.785}, "sites": [["Ta", "1a", 0, 0, 0], ["Nb", "1d", "1/3", "2/3", 0.5], ["Nb", "2h", "1/3", "2/3", 0.2514], ["Te", "2g", 0, 0, 0.4345], ["Te", "2h", "1/3", "2/3", 0.0652], ["Te", "2i", "2/3", "1/3", 0.1855], ["Te", "2i", "2/3", "1/3", 0.3165]], "relaxed_in": "r²SCAN+rVV10", "starting_structure": "a calculated one, made by putting other elements into a structure from the Materials Project or the Crystallography Open Database and relaxing it with the learned potential PET-OMat"}, "ground_state": {"method": "r²SCAN+rVV10", "program": "dft", "energy_above_hull_meV_per_atom": 11, "magnetic_order": "ferrimagnetic", "kind_of_order_is_decided_in_this_method": false}, "notes_on_the_results": {"notes": ["By Löwdin's projections, Nb1's d orbitals hold 4.29 electrons, and dxy + dx²−y² − (dxz + dyz)/2 − dz² is −0.09, with z along the axis of Vzz; Nb2's d orbitals hold 4.28 electrons, and dxy + dx²−y² − (dxz + dyz)/2 − dz² is −0.09, with z along the axis of Vzz. These counts move charge from anions to cations, so they compare only between sites with like neighbours, and to about 0.03 electron. A positive imbalance makes Vzz more positive, but uneven p orbitals, which aren't counted, often outweigh it.", "The remaining notes are on the crystal's structure and ground state.", "The magnetic order is undecided, since the lowest states are too close to rank with confidence.", "A further run with spin–orbit coupling ended with markedly other moments than the ground state's, which may or may not be the coupling's doing."]}, "run_times": {"this_property": ["r²SCAN+rVV10 single point with electric field gradients, 2 runs (12 atoms, spin-polarised): 92 s (867 k-points) and 95 s (338 k-points) on 16 vCPUs (AMD EPYC).", "r²SCAN+rVV10 single point (12 atoms, 338 k-points, spin-polarised): 1.8 min on 16 vCPUs (AMD EPYC).", "Together these used 78 vCPU-minutes."]}}